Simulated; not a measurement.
{"formula": "Sc2NiCuC", "space_group": "P4/mmm", "property": "plasma frequency and Fermi velocity", "method": {"name": "r²SCAN", "program": "The DFT code and BoltzTraP2 26.3.1", "known_error": "In our tests on 28 metals, its plasma frequencies missed the measured ones by 13% in the median and were mostly too high, most of all in the magnets Fe and FeSn, at 1.7 and 2.6 times the measured."}, "notes": ["BoltzTraP2 interpolated the bands from 270 irreducible k-points. The sums over the Fermi surface are at 300 K, without spin–orbit coupling. The plasma frequency is Drude's, unscreened. All electrons are taken to have one mean free path λ, which isn't calculated. Correlations that make electrons heavier are left out."], "values": {"plasma_frequency_eV": 4.42, "rms_fermi_velocity_1e5_m_per_s": 4.23, "resistivity_times_mean_free_path_1e-16_ohm_m2": 11.5, "lowest_plasma_frequency_eV": 4.03, "highest_plasma_frequency_eV": 5.11, "resistivity_times_mean_free_path_along_best_axis_1e-16_ohm_m2": 8.95, "resistivity_times_mean_free_path_along_worst_axis_1e-16_ohm_m2": 13.3}, "structure": {"cell": {"a": 4.515, "c": 3.617}, "sites": [["Sc", "2e", 0, 0.5, 0.5], ["Ni", "1a", 0, 0, 0], ["Cu", "1c", 0.5, 0.5, 0], ["C", "1b", 0, 0, 0.5]], "relaxed_in": "r²SCAN", "starting_structure": "a calculated one from the Alexandria database"}, "ground_state": {"method": "r²SCAN", "program": "dft", "energy_above_hull_meV_per_atom": 106, "magnetic_order": "none"}, "notes_on_the_results": {"notes": ["The plasma frequency is 4.03 eV in the ab plane and 5.11 along c, with a root mean square of 4.42. On their own k-mesh, these sums have 0.62 states per eV and atom at the Fermi level.", "The resistivity times λ is 13.3 × 10⁻¹⁶ Ω m² in the ab plane and 8.95 along c, with a harmonic mean of 11.5."]}, "run_times": {"this_property": ["r²SCAN single point with band energies, 3 runs (5 atoms, 588 k-points): from 8 s (bands at 105 k-points) to 11 s (bands at 320 k-points) on 4 vCPUs (Intel Xeon), summing to 29 s.", "BoltzTraP2, band interpolation and Boltzmann transport, 2 runs (5 atoms, 5 bands): 5 s (105 irreducible k-points) and 7 s (270 irreducible k-points) on 4 vCPUs (AMD EPYC).", "Together these used 2.7 vCPU-minutes."]}}